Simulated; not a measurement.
{"step": "SiH* → H* + Si*", "face": "C54-TiSi₂(111)", "about": "Part of a network of reactions for the thermal atomic layer deposition of TiSi2 on itself. The slab was cut from the crystal at rev-vdW-DF2's lattice (a = 4.805, b = 8.267, c = 8.541 Å), and is 6.9 Å thick, with its lowest 42% of atoms held and Si outermost. In rev-vdW-DF2 it had the lowest surface energy of 26 endings of 9 low-index faces that aren't polar, each in its smallest cell, at chemical potentials midway between those of the film's equilibria with its two neighbouring solids. In rev-vdW-DF2's tests of this slab with Cl, CO and an adatom, a finer k-mesh than the energies' moved an energy of adsorption by up to 0.01 eV (1.1%), a wider cell (where the site was the same) by 0.006 eV (0.5%), and more held layers by 0.04 eV (3.5%), where the percentages are of those energies' mean size. The film is taken to be this form of the crystal, though it may grow in another, or be amorphous.", "method": "Plane-wave PAW DFT in our DFT code. rev-vdW-DF2 made the structures and vibrations, from starts that learned potentials proposed, and r²SCAN+rVV10, optB88-vdW and RPBE are single points on those structures. optB88-vdW is close kin to rev-vdW-DF2, so their agreement shows little, and RPBE has no dispersion, so it binds large fragments too weakly. A star marks what is adsorbed. Each fragment is alone in its cell on a clean face, where a film that grows is crowded and rough. Energies are electronic, with no zero-point energy unless they say so. The slab is Ti24Si48, with its lowest 30 atoms held, in a cell of 1.36 nm² by 22.5 Å, with a dipole correction. Its k-mesh is 2×2 shifted for structures and 3×3 for energies, which are extrapolated from a Gaussian smearing of 0.2 eV. Each energy had a search for lower electronic states. rev-vdW-DF2's also tested for a magnet, and the other methods have spin only where it found one. Wavenumbers are with the slab held still, so by the reduced mass the stretch of a bond to one of its atoms is too low, by up to about half where that atom is much the lighter. Reactants and products are each at their lowest found, and apart, from runs that aren't among those timed here. Atoms count as bonded within 1.22 times the sum of their covalent radii plus 0.1 Å, and hollows of different stacking aren't told apart.", "search": "The learned potential PET-MAD began 18 scans and 40 guesses with the bonds half made, and refined the lowest, which it also tried at 24 other places. Another learned potential climbed from 32 copies of the lowest tops. DFT tried 3 of the lowest paths, and a lower one may exist. Moves between sites and conformers are taken to be faster than the step. One calculator jumped between all these structures, which is the likely cause of any warning on its trajectory's energy.", "known_errors": ["Against 15 barriers of small molecules on Ru, Rh, Ir and NiAl, derived from measurements (three are those of functionals that match molecular beams, one of them RPBE), the mean absolute error was 0.41 eV (46% of the mean size) in rev-vdW-DF2, 0.50 (55%) in r²SCAN+rVV10, 0.35 (39%) in optB88-vdW and 0.16 (18%) in RPBE. On average rev-vdW-DF2 put the 7 from the gas 0.56 eV (77%) too low, the 5 splittings on the surface 0.29 eV (31%) too low and the 3 recombinations 0.28 eV (22%) too high. In rev-vdW-DF2, 29 differences between them of over 0.2 eV (0.87 on average) were 58% off, and 86% had the right sign. So rev-vdW-DF2 missed our pass mark (0.2 eV and 25%, with differences under 50% off and 85% right in sign). RPBE met it. Trends between faces are barely tested. No measured case had a halogen, a precursor or a large ligand, or was on Mo or a silicide.", "A random 162 steps were searched again on PET-MAD alone, about three times as hard and from another seed. In rev-vdW-DF2 its top was over 0.1 eV lower (about 14% of a typical barrier) in 24, and that much higher in 11. Only 10 of the lower ones were converged saddles that lead to the products, and those were at most 0.5 eV lower.", "As a test of the program alone, VASP made r²SCAN+rVV10 single points on the same structures for 1099 steps of smaller fragments without spin. Its barriers differed from our DFT code's by a mean 0.004 eV (0.6% of their mean size), and by at most 0.03."], "outcome": "The top is a saddle that was converged on DFT's forces, with a negative curvature along its mode. DFT relaxations from its two sides gave the structures before and after it. Those could stop at 0.05 eV/Å, so either may be a shelf and no true minimum.", "top_above_the_reactants_eV": {"rev-vdW-DF2": 0.4, "r²SCAN+rVV10": 0.41, "optB88-vdW": 0.38, "RPBE": 0.37, "range": "0.04 eV, 10% of their mean size (0.03 eV without RPBE)"}, "reaction_energy_eV": {"rev-vdW-DF2": -0.05, "r²SCAN+rVV10": -0.13, "optB88-vdW": -0.1, "RPBE": -0.07, "range": "0.08 eV, of values near zero (0.08 eV without RPBE)", "signs": "agree"}, "rates": {"about": "By transition-state theory, at kT/h over the highest in free energy of the top and the two sides, with no tunnelling, diffusion or count of equivalent paths. Where two fragments meet, a constant is per site, and is to be multiplied by both coverages. The adsorbate's atoms vibrate harmonically on a rigid slab, with imaginary modes and those under 50 cm⁻¹ raised to that, which understates the entropy of what is loosely bound.", "°C": [200, 300, 400], "forward": {"rev-vdW-DF2_zero_point_change_to_the_top_eV": -0.08, "rev-vdW-DF2_prefactor_over_the_top_at_300_°C_per_s": "1.1e+13", "log10_rate_constant_per_s": {"rev-vdW-DF2": [9.6, 10.2, 10.7], "r²SCAN+rVV10": [9.5, 10.1, 10.6], "optB88-vdW": [9.8, 10.4, 10.8], "RPBE": [9.9, 10.5, 10.9], "range": [0.4, 0.4, 0.3], "range_without_RPBE": [0.3, 0.3, 0.2]}}, "backward": {"rev-vdW-DF2_zero_point_change_to_the_top_eV": -0.07, "rev-vdW-DF2_prefactor_over_the_top_at_300_°C_per_s": "1.4e+13", "log10_rate_constant_per_s": {"rev-vdW-DF2": [9.0, 9.8, 10.4], "r²SCAN+rVV10": [8.1, 9.0, 9.7], "optB88-vdW": [8.7, 9.5, 10.1], "RPBE": [9.2, 9.9, 10.5], "range": [1.1, 0.9, 0.8], "range_without_RPBE": [0.9, 0.8, 0.7]}}}, "in_rev-vdW-DF2": {"apart": {"SiH*": "Si to 3 Si and 2 Ti", "H*": "H to 1 Si and 1 Ti", "Si*": "Si to 3 Si and 2 Ti"}, "along_the_path": {"before": {"eV_against_the_top_on_the_structures_mesh": -0.14, "parting_Si1–H2_Å": 1.65, "bonded": "Si to 2 Si and 1 Ti; H to 1 Ti"}, "top": {"eV_against_the_top_on_the_structures_mesh": 0.0, "parting_Si1–H2_Å": 2.11, "bonded": "Si to 2 Si and 2 Ti; H to 1 Si and 1 Ti"}, "after": {"eV_against_the_top_on_the_structures_mesh": -0.24, "parting_Si1–H2_Å": 2.99, "bonded": "Si to 3 Si and 2 Ti; H to 1 Si and 1 Ti"}}, "at_the_top": {"bonds_to_the_slab_Å": {"Si1–Si(s)": [2.39, 2.4], "Si1–Ti(s)": [2.67, 3.17], "H2–Ti(s)": [1.87], "H2–Si(s)": [1.9]}, "bader_charge_e": -0.38, "bader_charges_e": {"Si1": -0.0, "H2": -0.38}, "work_function_eV": {"clean": 4.68, "with_it": 4.71}, "d_band_centre_of_the_bonded_atoms_when_clean_eV": 1.08, "largest_move_of_a_slab_atom_Å": 0.18, "wavenumbers_cm-1": "593i 136 250 269 604 1272", "structure_Å": "Si1 0.00 0.00 1.07; H2 -2.01 -0.59 0.77; Ti(s) 1.30 0.74 -1.73; Ti(s) -1.72 0.01 -0.98; Si(s) 0.21 -1.60 -0.71; Si(s) -0.39 2.17 0.14; Si(s) -3.35 -1.67 -0.03"}}, "notes_on_the_results": {"doubts": ["Si* moves an atom of the slab by 0.77 Å, so it doesn't simply lie on the face as that was cut."]}, "run_times": ["a search for a fragment's poses with the learned potential PET-MAD (74 atoms): 134 s on 16 vCPUs (AMD EPYC).", "a search for a step's saddles with the learned potential PET-MAD (74 atoms): 461 s on 16 vCPUs (AMD EPYC).", "rev-vdW-DF2 search for a saddle and its ends in our DFT code, with the learned potential PET-MAD choosing the steps (74 atoms): 532 s on 16 vCPUs (AMD EPYC).", "rev-vdW-DF2 relaxation of a slab in our DFT code (72 atoms): 25 s on 16 vCPUs (AMD EPYC).", "rev-vdW-DF2 single point on a slab in our DFT code, with a search for lower electronic states, 3 runs (72 to 74 atoms): 15 to 272 s each on 16 vCPUs (AMD EPYC).", "r²SCAN+rVV10 single point on a slab in our DFT code, with a search for lower electronic states, 2 runs (72 to 74 atoms): 68 to 101 s each on 16 vCPUs (AMD EPYC).", "optB88-vdW single point on a slab in our DFT code, with a search for lower electronic states, 2 runs (72 to 74 atoms): 23 to 48 s each on 16 vCPUs (AMD EPYC).", "RPBE single point on a slab in our DFT code, with a search for lower electronic states, 2 runs (72 to 74 atoms): 25 to 31 s each on 16 vCPUs (AMD EPYC).", "searches for saddles and their ends with a learned potential, and not DFT (74 atoms): 15 s on one shared H100.", "rev-vdW-DF2 force constants of an adsorbate by finite differences in our DFT code (74 atoms): 153 s on 16 vCPUs (AMD EPYC)."]}